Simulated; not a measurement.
{"formula": "BiMnVO5", "space_group": "P-1", "property": "magnetic ordering temperature, exchange couplings and magnons", "method": {"name": "r²SCAN+U (U = 1.7 eV on Mn and 1 eV on V) fit to collinear orders' energies, with a classical Monte Carlo", "program": "The DFT code and UppASD 6.0.2", "known_error": "On oxides and fluorides with a U it was mostly too low, and came within a quarter of the measured ordering temperature for 7 of 9 in our first test but only 1 of 11 in a second, where it gave 0.1 to 2 times the measured one, and it was far too high for a ferromagnetic iodide."}, "notes": ["The couplings are from the energies of collinear orders, with the relaxed crystal held. 20 runs were made, in cells of up to 64 atoms. The k-meshes have 12 to 24 points.", "The magnons are from linear spin-wave theory without anisotropy.", "The Curie–Weiss temperature is much rougher than an ordering temperature, and can have the wrong sign where couplings compete.", "A coupling's neighbours are the number of such pairs that an atom of its first site has, on average.", "With the same couplings, quantum spins S would have mean-field and Curie–Weiss temperatures (S + 1)/S times as large as these classical ones.", "With a U the couplings and magnons may still be too strong. Classical spins order too low, which can hide that in the temperature.", "An element's sites are numbered as they come in the structure.", "The values leave out spin–orbit coupling.", "The remaining notes are on the crystal's structure and ground state.", "In our tests on oxides, the gap in r²SCAN with a U missed measured ones by 0.5 eV on average, and was about as often too wide as too narrow.", "r²SCAN+U can choose the wrong magnetic order, or give one to a crystal that really has none."], "caution": "The crystal's structure or ground state is in some doubt; see the notes after the results.", "values": {"neel_temperature_K": 34, "mean_field_temperature_K": 67, "curie_weiss_temperature_K": -18, "model_keeps_the_order": true, "magnon_bandwidth_meV": 9.4, "fastest_magnon_speed_km_per_s": 2.6, "slowest_magnon_speed_km_per_s": 0.45, "mean_spins_with_what_they_induce_μB": {"Mn1": 5.0, "Mn2": 5.0}, "chief_couplings": [{"pair": "Mn1–Mn2", "distance_Å": 3.62, "neighbours": 2, "spins": "opposed", "J_meV": -6.62}, {"pair": "Mn1–Mn2", "distance_Å": 6.06, "neighbours": 2, "spins": "parallel", "J_meV": 0.69}, {"pair": "Mn1–Mn2", "distance_Å": 6.26, "neighbours": 2, "spins": "opposed", "J_meV": 0.41}, {"pair": "Mn1–Mn2", "distance_Å": 6.35, "neighbours": 2, "spins": "parallel", "J_meV": 1.51}, {"pair": "Mn1–Mn1", "distance_Å": 5.81, "neighbours": 2, "spins": "parallel", "J_meV": 1.6}, {"pair": "Mn2–Mn2", "distance_Å": 5.81, "neighbours": 2, "spins": "parallel", "J_meV": 0.17}, {"pair": "Mn2–Mn2", "distance_Å": 6.08, "neighbours": 2, "spins": "opposed", "J_meV": 1.41}, {"pair": "Mn2–Mn2", "distance_Å": 6.94, "neighbours": 2, "spins": "opposed", "J_meV": 0.26}]}, "measured": ["Measured: Néel temperature 11.5 K (roughly, by magnetic susceptibility and heat capacity)."], "structure": {"cell": {"a": 5.806, "b": 6.078, "c": 7.246, "alpha": 107.65, "beta": 100.42, "gamma": 108.58}, "sites": [["Bi", "2i", 0.3047, 0.7054, 0.2455], ["Mn", "1a", 0, 0, 0], ["Mn", "1b", 0, 0, 0.5], ["V", "2i", 0.3159, 0.6629, 0.73], ["O", "2i", 0.056, 0.6416, 0.8271], ["O", "2i", 0.072, 0.8959, 0.2351], ["O", "2i", 0.2798, 0.3748, 0.5847], ["O", "2i", 0.3275, 0.8502, 0.5774], ["O", "2i", 0.4162, 0.2194, 0.0751]], "relaxed_in": "r²SCAN+U (U = 1.7 eV on Mn and 1 eV on V)", "starting_structure": "a calculated one from the Alexandria database"}, "ground_state": {"method": "r²SCAN+U", "program": "dft", "energy_above_hull_meV_per_atom": 34, "magnetic_order": "antiferromagnetic"}, "notes_on_the_results": {"notes": ["They are fitted to E = −Σ J e·e over pairs of unit vectors, so a positive J favours parallel spins. There are 12 couplings, out to 7.2 Å, which take in those of longer bonds. Of the couplings, 4 are too small to tell from none, and taken as none. The fit misses the energies by 0.11 meV per spin, where those energies span 17 meV per spin.", "All of one atom's couplings add up to: Mn1 +20.0, Mn2 +13.8 meV. In such a sum each counts as positive where it favours this order. In the model, parallel spins lie 11 meV per spin above this order, with the structure held.", "In the model this order is stable against every small turn, so no spiral, canting or other order lies lower.", "The remaining notes are on the crystal's structure and ground state.", "The crystal's relaxation began in space group C2/c with 16 atoms in the primitive cell, and didn't keep that symmetry.", "The crystal lies 34 meV per atom above another structure of this formula, one from the Materials Project in space group P-1 too but with its atoms arranged differently."]}, "run_times": {"this_property": ["r²SCAN+U single point, 20 runs (spin-polarised): from 10 s (32 atoms, 24 k-points) to 1.9 min (64 atoms, 12 k-points) on 16 vCPUs, summing to 9.5 min.", "UppASD, classical Heisenberg Monte Carlo temperature scan with the model's ground state and spin waves (4 spins and 24 couplings per cell, supercells of some thousands of spins): 21 s on 16 vCPUs (AMD EPYC).", "Together these used 2.6 vCPU-hours."]}}